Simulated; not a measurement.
{"formula": "Mg2InNpO6", "space_group": "R3", "property": "relaxed structure and formation energy", "method": {"name": "r²SCAN", "program": "dft", "known_error": "On compounds of Pa to Cm in our tests, with or without rVV10, it missed over 50 measured formation enthalpies by 0.07 to 0.08 eV per atom and 147 volumes by 2.2% on average."}, "notes": ["A learned potential took the relaxation's first steps, and DFT finished it. No distortion of lower symmetry was looked for, except any that an order of spins or orbitals brings, so the crystal may be unstable against one.", "The values with spin–orbit coupling rest on a further run, with no atom moved and the spins started along c. All the others leave it out. With Pa to Cm we haven't tested the coupling's effect on the formation energy against measurement, and it can differ much between functionals and between programs.", "The hull is built from a list of measured and predicted phases of these elements, in the same method. Most of those were relaxed by a learned potential and then loosely by DFT, which in a few left the potential's cell as it was.", "In our tests the cohesive energies of Th to Cm missed by up to 1 eV per atom.", "A label such as Mg1 counts that element's sites, in the structure's order.", "The formation energy is relative to hcp Mg, tetragonal In, α-Np and O₂ molecules.", "Our list of phases has no other structure of this formula, so none was compared.", "A partly filled 5f shell has several states in r²SCAN, and a calculation can end in one that is up to 0.1 eV per atom above the lowest, with another gap and another ranking of the magnetic orders.", "The moments on neptunium are the spins alone, without the orbital moment, which opposes the spin and is usually as large or larger. The real moments on neptunium, and their order, may be quite different, or they may vanish.", "Neptunium has no stable isotope, so this crystal is radioactive.", "With spin–orbit coupling a gap in r²SCAN is usually too narrow, so it needn't be nearer the real one than the gap without.", "r²SCAN can choose the wrong magnetic order, or give one to a crystal that really has none."], "values": {"formation_energy_eV_per_atom": -2.751, "energy_above_hull_meV_per_atom": 67, "cohesive_energy_eV_per_atom": 5.47, "band_gap_eV": 1.09, "gap_is_direct": true, "least_direct_gap_eV": 1.09, "density_g_per_cm3": 6.81, "volume_Å3_per_atom": 12.1, "magnetic_order": "ferromagnetic", "kind_of_order_is_decided_in_this_method": true, "net_moment_μB_per_formula_unit": 2.0, "formation_energy_with_spin_orbit_eV_per_atom": -2.764, "band_gap_with_spin_orbit_eV": 0.81, "dimensions_of_bonding": 3, "is_polar": true, "nearest_neighbours_Å": {"Mg–O": 2.03, "In–O": 2.14, "Np–O": 2.14}, "neighbours": {"Mg1": "6 O (3 at 2.06 and 3 at 2.21 Å) [MgO₆ octahedron, angles 79 to 102°]", "Mg2": "6 O (3 at 2.03 and 3 at 2.26 Å) [MgO₆ octahedron, uneven bonds, angles 76 to 104°]", "In": "6 O (3 at 2.14 and 3 at 2.22 Å) [InO₆ octahedron, angles 79 to 103°]", "Np": "6 O (3 at 2.14 and 3 at 2.16 Å) [NpO₆ octahedron, angles 80 to 101°]", "O1": "2 Mg at 2.03 and 2.21 Å, 1 Np at 2.14 Å and 1 In at 2.22 Å", "O2": "2 Mg at 2.06 and 2.26 Å, 1 In at 2.14 Å and 1 Np at 2.16 Å"}, "shortest_distances_of_other_pairs_Å": {"Mg–In": 3.0, "Mg–Np": 3.02, "Mg–Mg": 3.89, "In–Np": 3.9}, "lowest_mixture_of_other_formulas": [{"formula": "MgO", "space_group": "Fm-3m", "share_of_atoms": 0.3, "formation_energy_eV_per_atom": -2.973, "structure_is_from": "the Materials Project"}, {"formula": "MgNpO4", "space_group": "Cmmm", "share_of_atoms": 0.3, "formation_energy_eV_per_atom": -3.034, "structure_is_by_analogy": true}, {"formula": "In2O3", "space_group": "Ia-3", "share_of_atoms": 0.25, "formation_energy_eV_per_atom": -1.851, "structure_is_from": "the Materials Project"}, {"formula": "NpO2", "space_group": "Fm-3m", "share_of_atoms": 0.15, "formation_energy_eV_per_atom": -3.689, "structure_is_from": "the Materials Project"}], "energy_above_that_mixture_meV_per_atom": 67}, "structure": {"cell": {"a": 5.377, "c": 14.502}, "sites": [["Mg", "3a", 0, 0, 0], ["Mg", "3a", 0, 0, 0.4949], ["In", "3a", 0, 0, 0.2072], ["Np", "3a", 0, 0, 0.7034], ["O", "9b", 0.0095, 0.3077, 0.103], ["O", "9b", 0.0116, 0.7068, 0.6042]], "relaxed_in": "r²SCAN", "before_relaxation": {"source": "a calculated one from the Alexandria database", "space_group": "R3", "cell": {"a": 5.432, "c": 14.635}, "sites": [["Mg", "3a", 0, 0, 0], ["Mg", "3a", 0, 0, 0.4949], ["In", "3a", 0, 0, 0.2078], ["Np", "3a", 0, 0, 0.7034], ["O", "9b", 0.0063, 0.3077, 0.1026], ["O", "9b", 0.0108, 0.707, 0.605]]}}, "notes_on_the_results": {"notes": ["Through its 6 O, Mg1 shares a face with 1 In, edges with 3 Np, and corners with 6 Mg (Mg–O–Mg 133 to 134°) and 3 In. Through its 6 O, Mg2 shares a face with 1 Np, edges with 3 In, and corners with 6 Mg (Mg–O–Mg 133 to 134°) and 3 Np. Through its 6 O, In shares a face with 1 Mg, edges with 3 Mg, and corners with 3 Mg and 6 Np. Through its 6 O, Np shares a face with 1 Mg, edges with 3 Mg, and corners with 3 Mg and 6 In.", "The band gap is direct, at a point near k = (0.63, −0.26, 0.45). Both edges of the gap belong to the majority spin. The conduction bands are as low at a point near k = (0.21, 0.29, 0.38), to within 0.01 eV. r²SCAN puts the filled 5f levels of neptunium too high and the empty ones too low, so the real gap may be much wider than r²SCAN's, as it was by 1.5 to 2 eV in our tests of three dioxides. Here k is in the reciprocal axes of the conventional cell.", "A run with spin–orbit coupling can settle in several states, so it was started both afresh and from the saved density of a run without the coupling. The start from the density gives the values with the coupling, since it ended 187 meV per Np atom below the fresh start, which had a gap of 0.07 eV. These starts can't rule out a still lower state. Each run that read the density was on the DFT code, and its time includes a repeat of the run that saved it."]}, "run_times": {"relaxation_and_ground_state": ["The learned potential PET-OMat, first guess at the structure, which DFT may not use (10 atoms): 7 s on 4 vCPUs (AMD EPYC).", "r²SCAN single point, 5 runs: from 3 s (10 atoms, 4×4×4 k-mesh, light settings) to 28 s (10 atoms, 7×7×7 k-mesh, spin-polarised) on 4 vCPUs (AMD EPYC), summing to 60 s.", "r²SCAN single point, 11 runs (spin-polarised): from 6 s (20 atoms, 32 k-points, light settings) to 3.2 min (40 atoms, 128 k-points) on 16 vCPUs, summing to 6.9 min.", "r²SCAN relaxation (10 atoms, 98 k-points, spin-polarised, 7 steps): 43 s on 16 vCPUs (Intel Xeon).", "r²SCAN single point with band energies, 2 runs (10 atoms, 8×8×8 k-mesh, spin-polarised): 15 s (bands at 31 k-points) and 48 s (bands at 92 k-points) on 16 vCPUs.", "r²SCAN single point with band energies (10 atoms, 4×4×4 k-mesh, bands at 17 k-points, spin-polarised): 14 s on 4 vCPUs (AMD EPYC).", "r²SCAN+SOC single point with band energies, 2 runs (10 atoms, 4×4×4 k-mesh): 30 s (bands at 17 k-points) and 72 s (with a search for the band edges over many further k-points) on 16 vCPUs (AMD EPYC).", "r²SCAN+SOC single point with band energies, 2 runs (10 atoms, 4×4×4 k-mesh): 1.8 min (bands at 17 k-points) and 10 min (with a search for the band edges over many further k-points) on 4 vCPUs (Intel Xeon).", "Together these used 3.6 vCPU-hours."]}}